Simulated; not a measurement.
{"series": "Sb on Be's site in BeO, at each charge, as a scatterer of heat", "what_changes": "the charge", "about": "These values are gathered from the members' own records, and the series may have further members that aren't given here. A pair of members is compared in the methods that have both. The methods disagree on it if two put it in opposite orders, each by more than any stated margin, and it's otherwise too close to tell if one is within that margin. Signs are counted likewise. A percentage is null where the mean size is within the margin. Agreement between methods doesn't show that they're right.", "quantities": [{"quantity": "the thermal resistivity that 1e20 defects per cm³ add at 300 K, in m K/kW", "methods_and_checks": ["Each value is from VASP's force constants in that method, our T-matrix for one defect, and phono3py's Boltzmann equation, with our own sum over the three lowest branches. HSE06 and PBEsol take part of their force constants from r²SCAN, so the three aren't independent. Scattering by free carriers is left out, and for dopants that give them the measured added resistivity is typically four times r²SCAN's. For other impurities r²SCAN's is typically off by a factor of 1.6, either way. Both missed our pass mark of 1.5. Defects nearly always lower the conductivity, so the tally of signs says little here."], "members": [{"member": "a charge of +3", "r²SCAN": 7.11}, {"member": "a charge of +1", "r²SCAN": 6.73, "HSE06": 6.17, "PBEsol": 6.13}]}, {"quantity": "the fall in the conductivity, as a mean over directions, at 300 K with 1e20 defects per cm³, in per cent", "methods_and_checks": ["Each value is from VASP's force constants in that method, our T-matrix for one defect, and phono3py's Boltzmann equation, with our own sum over the three lowest branches. HSE06 and PBEsol take part of their force constants from r²SCAN, so the three aren't independent. Scattering by free carriers is left out, and for dopants that give them the measured added resistivity is typically four times r²SCAN's. For other impurities r²SCAN's is typically off by a factor of 1.6, either way. Both missed our pass mark of 1.5. Defects nearly always lower the conductivity, so the tally of signs says little here."], "members": [{"member": "a charge of +3", "r²SCAN": 71.2}, {"member": "a charge of +1", "r²SCAN": 70.1, "HSE06": 69.9, "PBEsol": 69.2}]}, {"quantity": "the guest's mean stiffness against being moved alone, as a change in per cent from that of the atom that it replaces", "methods_and_checks": ["Each value is from VASP's force constants in that method, our T-matrix for one defect, and phono3py's Boltzmann equation, with our own sum over the three lowest branches. HSE06 and PBEsol take part of their force constants from r²SCAN, so the three aren't independent. Scattering by free carriers is left out, and for dopants that give them the measured added resistivity is typically four times r²SCAN's. For other impurities r²SCAN's is typically off by a factor of 1.6, either way. Both missed our pass mark of 1.5."], "members": [{"member": "a charge of +3", "r²SCAN": 196.0}, {"member": "a charge of +1", "r²SCAN": 48.0, "HSE06": 45.0, "PBEsol": 40.0}]}]}